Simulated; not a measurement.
{"formula": "C20H10N4O4", "space_group": "Cmce", "property": "electric field gradients and quadrupole couplings", "method": {"name": "r²SCAN+rVV10", "program": "dft", "known_error": "In our tests on 74 crystals, 83 quadrupole couplings of various elements lay typically 10% from the measured ones, and within 25% four times in five, though small ones can be far off."}, "notes": ["The gradients are for atoms at rest. Vzz is the tensor's principal value of largest size. A coupling is the size of eQVzz/h, for the isotope's tabulated quadrupole moment Q (Stone, IAEA, INDC(NDS)-0833, 2021). A site's number counts its element's sites in the structure's order.", "Our tests had no ²H, and no ¹⁴N in a molecule. Where water or a CH₃, NH₃ or NH₄ group turns, a measured coupling is an average, and can be far smaller."], "caution": "The crystal's structure or ground state is in some doubt; see the notes after the results.", "structure": {"cell": {"a": 34.457, "b": 5.598, "c": 7.746}, "sites": [["C", "8d", 0.1388, 0, 0], ["C", "8f", 0, 0.2244, 0.0912], ["C", "16g", 0.034, 0.1084, 0.044], ["C", "16g", 0.0749, 0.1792, 0.0746], ["C", "16g", 0.1588, 0.1943, 0.9335], ["C", "16g", 0.1991, 0.1849, 0.9369], ["H", "8f", 0, 0.1072, 0.66], ["H", "16g", 0.1436, 0.1536, 0.38], ["H", "16g", 0.2163, 0.1673, 0.3877], ["O", "16g", 0.0867, 0.1467, 0.6503], ["N", "8d", 0.0976, 0, 0], ["N", "8d", 0.2192, 0, 0]], "relaxed_in": "r²SCAN+rVV10", "starting_structure": "a measured one from the Crystallography Open Database"}, "values": {"sites": {"C1": {"Vzz_1e21_V_per_m2": -3.38, "asymmetry": 0.21}, "C2": {"Vzz_1e21_V_per_m2": 3.24, "asymmetry": 0.13}, "C3": {"Vzz_1e21_V_per_m2": 2.82, "asymmetry": 0.32}, "C4": {"Vzz_1e21_V_per_m2": 3.19, "asymmetry": 0.71}, "C5": {"Vzz_1e21_V_per_m2": 2.82, "asymmetry": 0.24}, "C6": {"Vzz_1e21_V_per_m2": 3.3, "asymmetry": 0.58}, "H1": {"Vzz_1e21_V_per_m2": 2.86, "asymmetry": 0.03, "isotope": "2H", "quadrupole_coupling_size_MHz": 0.197, "highest_NQR_line_MHz": 0.149}, "H2": {"Vzz_1e21_V_per_m2": 2.83, "asymmetry": 0.06, "isotope": "2H", "quadrupole_coupling_size_MHz": 0.195, "highest_NQR_line_MHz": 0.15}, "H3": {"Vzz_1e21_V_per_m2": 2.74, "asymmetry": 0.07, "isotope": "2H", "quadrupole_coupling_size_MHz": 0.189, "highest_NQR_line_MHz": 0.145}, "O": {"Vzz_1e21_V_per_m2": -15.5, "asymmetry": 0.09, "isotope": "17O", "quadrupole_coupling_size_MHz": 9.59, "highest_NQR_line_MHz": 2.87}, "N1": {"Vzz_1e21_V_per_m2": -7.13, "asymmetry": 0.1, "Vzz_axis": "at 90° to its shortest bond (to C)", "isotope": "14N", "quadrupole_coupling_size_MHz": 3.52, "highest_NQR_line_MHz": 2.73}, "N2": {"Vzz_1e21_V_per_m2": -10.2, "asymmetry": 0.36, "Vzz_axis": "along a", "isotope": "14N", "quadrupole_coupling_size_MHz": 5.04, "highest_NQR_line_MHz": 4.23}}}, "ground_state": {"method": "r²SCAN+rVV10", "program": "dft", "energy_above_hull_meV_per_atom": 251, "magnetic_order": "none"}, "notes_on_the_results": {"notes": ["By Löwdin's projections, N1's p orbital along the axis of Vzz holds 1.53 electrons, and the two across it 1.20 each on average; N2's p orbital along the axis of Vzz holds 1.62 electrons, and the two across it 1.13 each on average. These counts move charge from anions to cations, so they compare only between sites with like neighbours, and to about 0.03 electron. In our tests such counts followed large changes of a gradient, but not always those of about 10%.", "The remaining notes are on the crystal's structure and ground state.", "Its volume ends 6% smaller than in the measured structure from which it began. The calculation leaves out thermal and zero-point expansion.", "In our tests on crystals of molecules, so narrow a gap in r²SCAN+rVV10 was typically 25 to 40% narrower than HSE06's, which may itself be too narrow."]}, "run_times": {"this_property": ["r²SCAN+rVV10 single point with electric field gradients (76 atoms, 60 k-points): 28 s on 16 vCPUs (Intel Xeon).", "r²SCAN+rVV10 single point (76 atoms, 60 k-points): 44 s on 16 vCPUs (Intel Xeon).", "Together these used 19 vCPU-minutes."]}}